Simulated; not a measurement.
{"formula": "Ag5Te4", "space_group": "P-1", "property": "electric field gradients and quadrupole couplings", "method": {"name": "r²SCAN", "program": "dft", "known_error": "In our tests on 74 crystals, 83 quadrupole couplings of various elements lay typically 10% from the measured ones, and within 25% four times in five, though small ones can be far off."}, "notes": ["The gradients are for atoms at rest. Vzz is the tensor's principal value of largest size. A site's number counts its element's sites in the structure's order.", "Spin–orbit coupling is left out, which can move the gradients at and beside Te. In our tests it moved some heavy elements' by next to nothing, and Bi's in Bi₂Se₃ by over half.", "The remaining notes are on the crystal's structure and ground state.", "Another structure of this formula, one from Alexandria in space group I4/m, lies 28 meV per atom below the crystal."], "caution": "Some of these results are doubtful; see the notes after them.", "values": {"sites": {"Ag1": {"Vzz_1e21_V_per_m2": 9.18, "asymmetry": 1.0}, "Ag2": {"Vzz_1e21_V_per_m2": 6.35, "asymmetry": 0.26, "Vzz_axis": "at 84° to its shortest bond (to Te)"}, "Ag3": {"Vzz_1e21_V_per_m2": 6.28, "asymmetry": 0.43, "Vzz_axis": "towards a neighbouring Ag"}, "Te1": {"Vzz_1e21_V_per_m2": 44.2, "asymmetry": 0.34}, "Te2": {"Vzz_1e21_V_per_m2": 16.9, "asymmetry": 0.58}}}, "structure": {"cell": {"a": 5.65, "b": 6.207, "c": 6.845, "alpha": 88.4, "beta": 72.11, "gamma": 75.95}, "sites": [["Ag", "1a", 0, 0, 0], ["Ag", "2i", 0.2488, 0.5706, 0.164], ["Ag", "2i", 0.4939, 0.1721, 0.3418], ["Te", "2i", 0.039, 0.7847, 0.5861], ["Te", "2i", 0.2995, 0.2879, 0.8098]], "relaxed_in": "r²SCAN", "starting_structure": "a calculated one from the Alexandria database"}, "ground_state": {"method": "r²SCAN", "program": "dft", "energy_above_hull_meV_per_atom": 104, "magnetic_order": "none"}, "notes_on_the_results": {"notes": ["By Löwdin's projections, Ag1's d orbitals hold 9.86 electrons, and dxy + dx²−y² − (dxz + dyz)/2 − dz² is −0.04, with z along the axis of Vzz; Ag2's d orbitals hold 9.87 electrons, and dxy + dx²−y² − (dxz + dyz)/2 − dz² is −0.02, with z along the axis of Vzz; Ag3's d orbitals hold 9.88 electrons, and dxy + dx²−y² − (dxz + dyz)/2 − dz² is −0.02, with z along the axis of Vzz. These counts move charge from anions to cations, so they compare only between sites with like neighbours, and to about 0.03 electron. A positive imbalance makes Vzz more positive, but uneven p orbitals, which aren't counted, often outweigh it.", "At Te1 and Te2, a coarser mesh of k-points may change the gradient by up to a quarter, or by 0.04 × 10²¹ V/m² where it is small.", "Where the asymmetry is near 1, Vzz's sign and axis say little.", "The remaining notes are on the crystal's structure and ground state.", "Started from a learned potential's guess instead, DFT relaxes the crystal into another form, with space group P-1 and 26.73 Å³ per atom, which is 74 meV per atom lower, and which the energy above the hull doesn't count."]}, "run_times": {"this_property": ["r²SCAN single point with electric field gradients, 2 runs (9 atoms): 35 s (880 k-points) and 1.7 min (1,980 k-points) on 16 vCPUs (Intel Xeon).", "r²SCAN single point (9 atoms, 432 k-points): 42 s on 16 vCPUs (Intel Xeon).", "Together these used 48 vCPU-minutes."]}}